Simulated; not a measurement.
{"subject": "Segregation of S in place of Si to the (103)[010] symmetric tilt boundary of MoSi2 (C11b)", "series": ["Guests in place of Si at the (103)[010] symmetric tilt boundary of MoSi2 (C11b), in which the guest changes", "S in place of Si at the grain boundaries of MoSi2 (C11b), in which the boundary changes"], "method": "Plane-wave PAW r²SCAN, at a cutoff of 450 eV, with no spin–orbit coupling, zero-point energy or entropy. The periodic cell has 180 sites and one guest for every 0.99 nm² of the boundary, 10.1 Å from its images. Its size is fixed, and its second boundary, whose atoms are held, is 12.1 Å away. The learned potential PET-MAD proposed forms at the boundary from 36 starts. r²SCAN relaxed 4 of those forms, mostly the likeliest to be lowest. The perfect crystal, in a cell of 81 sites, was searched likewise. Throughout, the perfect crystal included, the guest replaces one Si atom. It may prefer another sort of site, which isn't compared here. A guest beside a vacancy wasn't tried, and a large one may lie lower there. Relaxations ran to 0.015 eV/Å, looser than the program's default, on 4 k-points with a Gaussian smearing of 0.25 eV. Each energy is a single point on 24 k-points, at a smearing of 0.15 eV, with a search for lower electronic states, extrapolated to no smearing. In those the program solves a few k-points and interpolates to the rest, which isn't its default, and the search's trials take a coarser mesh. The other cells' meshes are about as dense. The other methods are such single points on r²SCAN's lowest structures, scaled to their own volume of MoSi2: PBEsol (300 eV, lengths × 0.9978) and RPBE (300 eV, lengths × 1.0101). Neighbours are an element's atoms up to 1.25 times as far as its nearest. A segregation energy is a form's energy less that of the guest's lowest form in the perfect crystal, so a negative one means that the boundary binds it. The perfect crystal's lowest form was also relaxed in r²SCAN in a cell of 432 sites. That changes its lowest energy by -0.15 eV in r²SCAN, -0.11 eV in PBEsol and -0.08 eV in RPBE, and the segregation energies count from there. Whether the guest would dissolve or precipitate isn't tested.", "known_errors": "In our tests on 6 cases in conducting compounds, twice the area moved the lowest segregation energy by 0.03 eV on average (3% of the mean size, and at most 0.05 eV), and the change in the work of separation by 0.02 eV on average (2% of the mean size, and at most 0.03 eV). Harder searches on other potentials found a form over 0.05 eV lower, in the bulk or at the boundary, in 1 of 20 random cases, and on the faces in 1 of 20. The wider cells were of NiAl, RuAl and TiN, the searches were in those, ZrN and TaN, and neither had a silicide or an antisite. In MoSi2 and WSi2 a defect's energy can converge slowly with the cell's size. So a weak binding's sign may differ at a lower coverage. ", "lab_check": "Too few measurements could be compared to pass or fail our segregation energies in conducting compounds. Against the only one, a loosely measured free energy in NiAl, r²SCAN bound the guest too strongly, by 438% of the measured size.", "clean_boundary": {"method": "r²SCAN", "crystal": "C11b", "disorientation_deg": 78.4, "energy_J_m2": 0.788, "excess_volume_A": -0.0, "work_of_separation_J_m2": 4.03, "roomiest_hole_radius_A": 1.75, "roomiest_hole_radius_in_the_bulk_A": 1.73, "repeat_in_coincidence_cells": 1, "found_by": "A search of 3,470 trials on interatomic potentials, ranked by the learned PET-MAD, varied the grains' slide, the boundary's number of atoms and its repeat, at the crystal's composition. r²SCAN relaxed the lowest candidates, and this is the lowest of those that ended soundly, or the simplest that ties with it."}, "in_the_perfect_crystal": [{"form": "in place of Si", "r²SCAN": {"site_without_the_guest": {"neighbours": "9 Si at a mean 2.88 Å and 5 Mo at a mean 2.60 Å", "Voronoi_volume_A3": 13.4}, "guest_to_neighbours_A": {"Mo": [2.54, 2.54, 2.54, 2.54, 2.64], "Si": [2.62, 2.72, 2.72, 2.72, 2.72, 3.22, 3.22, 3.22, 3.22]}, "guest_Voronoi_volume_A3": 13.6, "largest_move_of_the_host_A": 0.09, "guest_Bader_charge_e": -0.89}}], "at_the_boundary": [{"form": "in place of Si, on the plane", "such_places_per_nm2": 5.04, "r²SCAN": {"site_without_the_guest": {"neighbours": "4 Mo at a mean 2.61 Å and 10 Si at a mean 2.85 Å", "Voronoi_volume_A3": 13.5}, "guest_to_neighbours_A": {"Mo": [2.59, 2.59, 2.59, 2.59], "Si": [2.68, 2.68, 2.71, 2.71, 2.71, 2.71, 3.2, 3.2, 3.23, 3.24]}, "guest_Voronoi_volume_A3": 14.0, "largest_move_of_the_host_A": 0.12, "guest_Bader_charge_e": -0.92, "segregation_energy_eV": -0.27}}, {"form": "in place of Si, on the plane", "such_places_per_nm2": 5.04, "r²SCAN": {"site_without_the_guest": {"neighbours": "6 Si at a mean 2.82 Å and 6 Mo at a mean 2.60 Å", "Voronoi_volume_A3": 13.4}, "guest_to_neighbours_A": {"Mo": [2.47, 2.47, 2.5, 2.5, 2.89, 2.89], "Si": [2.48, 2.74, 2.75, 2.75]}, "guest_Voronoi_volume_A3": 13.6, "largest_move_of_the_host_A": 0.14, "guest_Bader_charge_e": -0.89, "segregation_energy_eV": -0.16}}, {"form": "in place of Si, 2.0 Å from the plane", "such_places_per_nm2": 10.09, "r²SCAN": {"site_without_the_guest": {"neighbours": "8 Si at a mean 2.83 Å and 5 Mo at a mean 2.61 Å", "Voronoi_volume_A3": 13.3}, "guest_to_neighbours_A": {"Mo": [2.5, 2.5, 2.58, 2.58, 2.66], "Si": [2.6, 2.7, 2.7, 2.72, 2.72, 3.17, 3.22, 3.22]}, "guest_Voronoi_volume_A3": 13.5, "largest_move_of_the_host_A": 0.11, "guest_Bader_charge_e": -0.86, "segregation_energy_eV": -0.08}}, {"form": "in place of Si, 2.0 Å from the plane", "such_places_per_nm2": 10.09, "r²SCAN": {"site_without_the_guest": {"neighbours": "9 Si at a mean 2.87 Å and 5 Mo at a mean 2.61 Å", "Voronoi_volume_A3": 13.3}, "guest_to_neighbours_A": {"Mo": [2.54, 2.54, 2.55, 2.55, 2.64], "Si": [2.63, 2.71, 2.72, 2.72, 2.72, 3.19, 3.22, 3.22, 3.22]}, "guest_Voronoi_volume_A3": 13.6, "largest_move_of_the_host_A": 0.12, "guest_Bader_charge_e": -0.87, "segregation_energy_eV": 0.12}}], "lowest_form": {"segregation_energy_eV": {"r²SCAN": -0.27, "PBEsol": -0.24, "RPBE": -0.31}, "agreement": "The methods agree on the sign. In r²SCAN, PBEsol and RPBE the boundary binds the guest. They span 0.07 eV, or 23% of the largest."}, "cohesion": {"method": "The cell is parted at the weakest cut that was found for the clean boundary (others may be as weak) by 13 Å of vacuum, with a dipole correction, and relaxed. The change in the work of separation is the guest's energy on the faces less that in its lowest form at the boundary (Rice and Wang's measure), so a positive one strengthens it and a negative one embrittles it. This is ideal brittle parting, with no plasticity, and it matters only as far as the guest gathers there. r²SCAN relaxed 4 of the potential's forms on the faces.", "lab_check": "Too few measurements could be compared to pass or fail our changes to cohesion in conducting compounds. r²SCAN had the right sign for 0 of 2 guests that mechanical tests find to strengthen NiAl's boundaries, or for 2 of 2 with the guest left where the cut finds it. No other compound was checked.", "with_the_guest_in_its_lowest_form_on_or_just_under_either_face": {"form": "1.5 Å beyond the outermost plane of a face that ends in Mo and Si, with one Si site left empty 1.8 Å away", "r²SCAN": {"site_without_the_guest": {"neighbours": "5 Si at a mean 2.89 Å and 4 Mo at a mean 2.61 Å"}, "guest_off_that_site_A": 1.83, "guest_to_neighbours_A": {"Mo": [2.34, 2.34]}, "largest_move_of_the_host_A": 0.19, "guest_Bader_charge_e": -0.76, "change_in_work_function_eV": 0.21, "segregation_energy_eV": -2.89}, "change_in_work_of_separation_eV_per_guest": {"r²SCAN": -2.62, "PBEsol": -2.02, "RPBE": -2.43}, "at_this_coverage": {"r²SCAN": {"J_m2": -0.42, "percent_of_the_clean_work": -10.5}}, "agreement": "The methods agree on the sign. In r²SCAN, PBEsol and RPBE it lowers the work of separation of the boundary. They span 0.60 eV, or 23% of the largest."}, "with_the_guest_left_where_that_cut_finds_it": {"form": "in place of Si, 0.2 Å beyond the outermost plane of a face that ends in Mo and Si", "r²SCAN": {"site_without_the_guest": {"neighbours": "3 Mo at a mean 2.55 Å and 5 Si at a mean 2.73 Å"}, "guest_off_that_site_A": 0.36, "guest_to_neighbours_A": {"Mo": [2.37, 2.37, 2.89], "Si": [2.8, 2.8, 3.02, 3.02, 3.17, 3.19, 3.19]}, "largest_move_of_the_host_A": 0.18, "guest_Bader_charge_e": -0.78, "change_in_work_function_eV": -0.02, "segregation_energy_eV": -2.11}, "change_in_work_of_separation_eV_per_guest": {"r²SCAN": -1.84, "PBEsol": -1.61, "RPBE": -1.73}, "at_this_coverage": {"r²SCAN": {"J_m2": -0.3, "percent_of_the_clean_work": -7.4}}, "agreement": "The methods agree on the sign. In r²SCAN, PBEsol and RPBE it lowers the work of this parting, which isn't the easiest. They span 0.23 eV, or 12% of the largest."}}, "structure": {"about": "The lowest form at the boundary, relaxed in r²SCAN, in Å, from the guest outwards. The boundary is normal to z.", "cell": [[8.004, 6.192, 0.0], [-8.004, 6.192, 0.0], [0.0, 0.0, 24.246]], "atoms": "S 0.00 0.00 0.00; Mo -1.59 2.05 0.00; Mo 1.59 2.05 0.00; Mo 0.00 -1.61 -2.04; Mo 0.00 -1.61 2.04; Si -1.65 -2.10 0.00; Si 1.65 -2.10 0.00; Si 1.66 0.46 2.09; Si -1.66 0.46 -2.09; Si -1.66 0.46 2.09; Si 1.66 0.46 -2.09; Si -3.20 0.05 0.00; Si 3.20 0.05 0.00; Si 0.00 2.52 2.03; Si 0.00 2.52 -2.03; Mo 0.00 -4.08 0.00; Si 0.00 4.09 0.00; Mo -3.20 -1.62 -2.03; Mo 3.20 -1.62 2.03; Mo -3.20 -1.62 2.03; Mo 3.21 -1.62 -2.03; Mo 0.00 0.85 4.04; Mo 0.00 0.85 -4.04; Si -1.60 -3.67 -2.02; Si 1.60 -3.67 2.02; Si -1.60 -3.67 2.02; Si 1.60 -3.67 -2.02; Si 1.60 -1.21 4.04; Si -1.60 -1.21 4.04; Si -1.60 -1.20 -4.04; Si 1.60 -1.21 -4.04; Si -3.21 2.52 -2.02; Si 3.21 2.52 2.02; Si -3.21 2.52 2.02; Si 3.21 2.52 -2.03; Si 0.00 -3.27 4.06; Si 0.00 -3.27 -4.06; Mo -4.79 2.09 0.00; Mo 4.79 2.09 0.00; Si -4.81 0.44 -2.03; Si 4.81 0.44 2.02; Si -4.81 0.44 2.02; Si 4.81 0.44 -2.03; Mo 3.21 0.86 4.05; Mo -3.21 0.85 -4.05; Mo -3.21 0.85 4.05; Mo 3.21 0.86 -4.05; Si 4.81 -2.09 0.00; Si -4.81 -2.09 0.00; Mo -1.60 4.57 -2.03; Si 1.60 2.91 4.06; Mo 1.60 4.57 2.03; Si -1.60 2.91 4.06; Mo -1.60 4.57 2.02; Si -1.60 2.91 -4.06; Si 1.60 2.91 -4.06; Mo 1.60 4.57 -2.03; Si 0.00 -5.75 2.02; Si 0.00 -5.75 -2.02; Si 3.20 -3.28 4.06; Si -3.20 -3.28 4.06; Si -3.20 -3.28 -4.06; Si 3.20 -3.28 -4.06; Si 0.00 -0.80 6.09; Si 0.00 -0.80 -6.09; Si 4.81 -1.19 4.04; Si -4.81 -1.19 -4.04; Si -4.81 -1.19 4.04; Si 4.81 -1.19 -4.04; Si -1.60 1.28 6.06; Si 1.60 1.29 6.06; Si -1.60 1.29 -6.06; Si 1.60 1.29 -6.06; Si -6.40 0.06 0.00; Si 6.41 0.06 0.00; Si 0.00 5.00 4.04; Si 0.00 5.00 -4.04; Mo 1.60 -2.85 6.07; Mo -1.60 -2.85 6.07; Mo -1.60 -2.85 -6.07; Mo 1.60 -2.85 -6.07; Mo 0.00 3.34 6.06; Mo 0.00 3.34 -6.06; Si 3.20 -0.80 6.08; Si -3.20 -0.80 6.08; Si 3.20 -0.80 -6.09; Si -3.20 -0.80 -6.09; Mo 6.41 0.86 4.04; Mo -6.41 0.86 -4.04; Mo -6.41 0.86 4.04; Mo 6.41 0.86 -4.04; Mo -3.20 3.34 6.07; Mo 3.20 3.34 6.07; Mo -3.20 3.34 -6.07; Mo 3.20 3.34 -6.07; Si 0.00 -4.91 6.05; Si 0.00 -4.91 -6.05; Si 4.81 1.29 6.06; Si -4.81 1.29 6.06; Si -4.81 1.29 -6.06; Si 4.81 1.29 -6.06; Mo -1.60 -0.37 8.09; Mo 1.60 -0.37 8.09; Mo 1.60 -0.37 -8.09; Mo -1.60 -0.37 -8.09; Si 0.00 1.68 8.10; Si 0.00 1.68 -8.10; Si 0.00 -2.43 8.07; Si 0.00 -2.43 -8.07; Si -3.20 1.68 8.10; Si -6.40 -0.80 6.08; Si 6.40 -0.80 6.08; Si 3.20 1.68 8.10; Si 3.20 1.68 -8.10; Si 6.40 -0.80 -6.08; Si -6.40 -0.80 -6.08; Si -3.20 1.68 -8.10; Si -3.20 -2.43 8.07; Si 3.20 -2.43 8.07; Si 3.20 -2.43 -8.07; Si -3.20 -2.43 -8.07; Si -1.60 3.77 8.07; Si 1.60 3.77 8.07; Si 1.60 3.77 -8.07; Si -1.60 3.77 -8.07; Si -1.60 -4.51 8.10; Si 1.60 -4.51 8.10; Si 1.60 -4.51 -8.10; Si -1.60 -4.51 -8.10; Mo -4.80 -0.37 8.09; Mo 4.80 -0.37 8.09; Mo 4.80 -0.37 -8.09; Mo -4.80 -0.37 -8.09; Mo 0.00 5.82 8.09; Mo 0.00 5.82 -8.09; Si 0.00 0.05 10.11; Si 0.00 0.05 -10.11; Si -1.60 -2.03 10.11; Si 1.60 -2.03 10.10; Si 1.60 -2.03 -10.11; Si -1.60 -2.03 -10.11; Mo -1.60 2.10 10.10; Mo 1.60 2.10 10.10; Mo 1.60 2.10 -10.10; Mo -1.60 2.10 -10.10; Si -3.20 0.05 10.11; Si 3.20 0.05 10.11; Si 3.20 0.05 -10.11; Si -3.20 0.05 -10.11; Mo 0.00 -4.09 10.10; Mo 0.00 -4.09 -10.10; Si 0.00 4.16 10.10; Si 0.00 4.16 -10.11; Si -4.80 -2.03 10.10; Si 4.80 -2.03 -10.11; Si 4.80 -2.03 10.11; Si -4.80 -2.03 -10.11; Mo -4.80 2.10 10.10; Mo 4.80 2.10 -10.10; Mo 4.81 2.10 10.10; Mo -4.81 2.10 -10.10; Si -6.40 0.05 10.11; Si 6.40 0.05 10.11; Si 6.40 0.05 -10.11; Si -6.40 0.05 -10.11; Mo 0.00 -1.61 12.12; Si 1.60 0.41 12.12; Si -1.60 0.41 12.12; Si 0.00 2.58 12.12; Mo 3.20 -1.61 12.12; Mo -3.20 -1.61 12.12; Si -1.60 -3.62 12.12; Si 1.60 -3.62 12.12; Si 3.20 2.58 12.12; Si -3.20 2.58 12.12; Si 4.80 0.41 12.12; Si -4.80 0.41 12.12; Mo 1.60 4.59 12.12; Mo -1.60 4.59 12.12; Si 0.00 -5.78 12.12"}, "run_times": ["relaxations with the learned potential PET-MAD, which propose the guest's sites, 3 runs (81 to 180 atoms): 52 to 119 s each on 16 vCPUs (AMD EPYC, Intel Xeon).", "r²SCAN relaxation, 15 runs (81 to 180 atoms): 43 to 713 s each on 8 vCPUs (AMD EPYC, Intel Xeon).", "r²SCAN single point, with a search for lower electronic states, in the DFT code, 4 runs (81 atoms): 231 to 327 s each on 8 vCPUs (AMD EPYC).", "PBEsol stresses of the perfect crystal, for its lattice, in the DFT code (3 atoms): 20 s on 16 vCPUs (AMD EPYC).", "PBEsol single point, with a search for lower electronic states, in the DFT code, 4 runs (81 atoms): 78 to 132 s each on 8 vCPUs (AMD EPYC).", "RPBE stresses of the perfect crystal, for its lattice, in the DFT code (3 atoms): 19 s on 16 vCPUs (AMD EPYC).", "RPBE single point, with a search for lower electronic states, in the DFT code, 4 runs (81 atoms): 99 to 123 s each on 8 vCPUs (AMD EPYC).", "r²SCAN single point, with a search for lower electronic states, in the DFT code, 2 runs (180 atoms): 28 to 52 s each on one H200.", "r²SCAN single point, with a search for lower electronic states, in the DFT code, 6 runs (180 atoms): 440 to 3,032 s each on 16 vCPUs (AMD EPYC, Intel Xeon).", "PBEsol single point, with a search for lower electronic states, in the DFT code, 3 runs (180 atoms): 197 to 1,217 s each on 16 vCPUs (AMD EPYC, Intel Xeon).", "PBEsol single point, with a search for lower electronic states, in the DFT code, 2 runs (180 atoms): 15 to 28 s each on one H200.", "RPBE single point, with a search for lower electronic states, in the DFT code, 3 runs (180 atoms): 205 to 330 s each on 16 vCPUs (AMD EPYC).", "RPBE single point, with a search for lower electronic states, in the DFT code, 2 runs (180 atoms): 19 to 22 s each on one H200.", "rev-vdW-DF2 stresses of the perfect crystal, for its lattice, in the DFT code (3 atoms): 36 s on 16 vCPUs (Intel Xeon).", "rev-vdW-DF2 single point, with a search for lower electronic states, in the DFT code, 2 runs (81 atoms): 99 to 112 s each on 8 vCPUs (AMD EPYC).", "r²SCAN relaxation (432 atoms): 24 s on one H100.", "r²SCAN single point, with a search for lower electronic states, in the DFT code, 2 runs (432 atoms): 57 to 69 s each on one H100.", "PBEsol single point, with a search for lower electronic states, in the DFT code, 2 runs (432 atoms): 21 to 35 s each on one H100.", "RPBE single point, with a search for lower electronic states, in the DFT code, 2 runs (432 atoms): 19 to 32 s each on one H100.", "rev-vdW-DF2 single point, with a search for lower electronic states, in the DFT code, 2 runs (432 atoms): 23 to 34 s each on one H100."]}